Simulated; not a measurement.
{"fragment": "SiF", "formula": "SiF", "covered_by": "Si*, 24 in the cell, or 17.6 a nm²", "face": "C54-TiSi₂(111)", "about": "Part of a network of reactions for the thermal atomic layer deposition of TiSi2 on itself. The slab was cut from the crystal at rev-vdW-DF2's lattice (a = 4.805, b = 8.267, c = 8.541 Å), and is 6.9 Å thick, with its lowest 42% of atoms held and Si outermost. In rev-vdW-DF2 it had the lowest surface energy of 26 endings of 9 low-index faces that aren't polar, each in its smallest cell, at chemical potentials midway between those of the film's equilibria with its two neighbouring solids. In rev-vdW-DF2's tests of this slab with Cl, CO and an adatom, a finer k-mesh than the energies' moved an energy of adsorption by up to 0.01 eV (1.1%), a wider cell (where the site was the same) by 0.006 eV (0.5%), and more held layers by 0.04 eV (3.5%), where the percentages are of those energies' mean size. The film is taken to be this form of the crystal, though it may grow in another, or be amorphous.", "method": "Plane-wave PAW DFT in our DFT code. rev-vdW-DF2 made the structures and vibrations, from starts that learned potentials proposed, and r²SCAN+rVV10, optB88-vdW and RPBE are single points on those structures. optB88-vdW is close kin to rev-vdW-DF2, so their agreement shows little. RPBE has no dispersion, so it binds large fragments too weakly, to the slab and to each other. A star marks what is adsorbed. Energies are electronic, with no zero-point energy unless they say so. PET-MAD ran with D3 dispersion. The slab is Ti24Si48, with its lowest 30 atoms held, in a cell of 1.36 nm² by 25 Å, with a dipole correction. Its k-mesh is 2×2 shifted for structures and 3×3 for energies, which are extrapolated from a Gaussian smearing of 0.2 eV. Each energy had a search for lower electronic states. rev-vdW-DF2's also tested for a magnet, and the other methods have spin only where it found one. In a bond or a structure the slab's atoms are marked (s) and the layer's (l), and z is from the slab's highest atom under the layer alone. Atoms count as bonded within 1.22 times the sum of their covalent radii plus 0.1 Å, and hollows of different stacking aren't told apart. Wavenumbers are with the slab held still, so by the reduced mass the stretch of a bond to one of its atoms is too low, by up to about half where that atom is much the lighter. The layer is held still too, so the stretch of a heavy atom's bond to one of its light atoms can be several times too low. The layer serves as the surface. Its atoms stay near their places in the lowest arrangement found in which all touch the slab, and none of the slab's moves by over about 1.8 Å. Each energy is taken against that layer alone. Whatever the equation names is added to the whole layer. Whether such a layer would form, or last at a process's temperature, isn't tested here.", "the_layer_alone_in_rev-vdW-DF2": {"copies_by_their_bonds": {"Si to 1 Si": 9, "Si to 2 Si and 1 Ti": 6, "Si to 4 Si and 2 Ti": 3, "Si to 3 Si and 2 Ti": 2, "Si to 2 Si": 1, "Si to 2 Si and 2 Ti": 1, "Si to 3 Si and 1 Ti": 1, "Si to 1 Si and 1 Ti": 1}, "contacts_of_bonding_length_between_copies": {"Si–Si": 41}, "it_rebuilds_the_face": "It moves atoms of the slab by up to about 1.1 Å."}, "known_errors": ["Against 9 binding energies of H, O and small molecules on Ru, Rh and Ir, derived from measurements, the mean absolute error was 0.33 eV (29% of the mean size) in rev-vdW-DF2, 0.49 (43%) in r²SCAN+rVV10, 0.33 (29%) in optB88-vdW and 0.29 (25%) in RPBE. In rev-vdW-DF2, all of them were too strong. RPBE's error is mostly that of NH₃ and two alkanes, which it binds too weakly or not at all. In rev-vdW-DF2, 7 differences between them of over 0.2 eV (0.61 on average) were 25% off, and 100% had the right sign. So rev-vdW-DF2 missed our pass mark (0.2 eV and 25%, with differences under 50% off and 85% right in sign). Trends between faces are barely tested. No measured case had a halogen, a precursor or a large ligand, or was on Mo or a compound.", "That check is of clean faces. Among spectators only two values were checked, water's binding among O on Ru and CO's barrier to burning among O on Rh (with 0.44 of a layer, against the measured 0.5), and the mean absolute error was 0.18 eV (20% of the mean size) in rev-vdW-DF2, 0.33 (37%) in r²SCAN+rVV10, 0.18 (21%) in optB88-vdW and 0.27 (30%) in RPBE. These are too few for a pass.", "A lower arrangement may exist. A fragment that is no step's reactant has seldom had such a start.", "Of 161 random states and tops on covered faces, a search twice as long from another seed found one lower by over 0.1 eV for 29 (18%), by 1.12 eV at most, and only a higher one for 25. It found one for 1 of the 2 that had none.", "In 14 random cases with no spin in the narrower cells, VASP's r²SCAN+rVV10 gave the saddles' heights over their two ends within 0.008 eV of this program's on average (1.0% of their mean size), and 0.04 eV at worst."], "search": "The learned potential PET-MAD relaxed 40 starts, and then 16 changes to the lowest. Another learned potential relaxed the lowest again, with more starts. DFT relaxed 5 of the proposed structures.", "reaction": "HF(g) + SiH4(g) → SiF* + 2.5 H2(g)", "its_energy_eV": {"covered": {"rev-vdW-DF2": -1.65, "r²SCAN+rVV10": -1.65, "optB88-vdW": -1.78, "RPBE": -1.19, "range": "0.59 eV, 38% of their mean size (0.13 eV without RPBE)", "signs": "agree"}, "clean": {"rev-vdW-DF2": -1.2, "r²SCAN+rVV10": -1.14, "optB88-vdW": -1.09, "RPBE": -0.7}}, "rise_from_the_clean_face_eV": {"rev-vdW-DF2": -0.45, "r²SCAN+rVV10": -0.51, "optB88-vdW": -0.69, "RPBE": -0.49, "range": "0.24 eV, 45% of their mean size (0.24 eV without RPBE)", "signs": "agree"}, "in_rev-vdW-DF2": {"bonded": "Si to 3 Si", "bonded_on_the_clean_face": "Si to 3 Si and 2 Ti", "bonds_to_the_slab_Å": {"Si2–Si(l)": [2.34, 2.39, 2.42]}, "own_bonds_Å": {"F1–Si2": 1.62}, "bader_charge_e": 0.04, "bader_charges_e": {"F1": -0.86, "Si2": 0.91}, "work_function_eV": {"the_layer_alone": 4.53, "with_it": 4.8}, "wavenumbers_cm-1": "100 130 182 273 356 797", "structure_Å": "F1 0.00 0.00 4.29; Si2 0.20 0.59 2.79; Si(l) -1.19 -0.65 1.25; Si(l) -0.95 2.62 2.27; Si(l) 2.35 1.21 2.12"}, "doubts": ["Some of these results are doubtful; see the notes after them."], "notes_on_the_results": {"doubts": ["SiF* moves distant atoms of the slab or the layer by up to 0.51 Å, so its energy may include a change of the face itself.", "In rev-vdW-DF2 1 of 7 starts of SiF* on the clean face didn't stay as they were. The lowest of those moved an atom of the surface by 2.0 Å, 0.01 eV above the given state."]}, "run_times": ["a search for a fragment's layers with the learned potential PET-MAD (102 atoms): 2,171 s on 16 vCPUs (AMD EPYC).", "anneals by molecular dynamics, and relaxations with a learned potential, and not DFT (96 atoms): 147 s on one shared H100.", "relaxations with a learned potential, and not DFT, 2 runs (96 to 98 atoms): 1 to 7 s each on one shared H100.", "rev-vdW-DF2 relaxation of a slab in our DFT code, 10 runs (96 to 98 atoms): 82 to 280 s each on 16 vCPUs (AMD EPYC, Intel Xeon).", "rev-vdW-DF2 single point on a slab in our DFT code, with a search for lower electronic states, 4 runs (96 to 98 atoms): 23 to 548 s each on 16 vCPUs (AMD EPYC, Intel Xeon).", "a search for a fragment's poses with the learned potential PET-MAD (98 atoms): 297 s on 16 vCPUs (Intel Xeon).", "r²SCAN+rVV10 single point on a slab in our DFT code, with a search for lower electronic states, 2 runs (96 to 98 atoms): 120 to 196 s each on 16 vCPUs (AMD EPYC, Intel Xeon).", "optB88-vdW single point on a slab in our DFT code, with a search for lower electronic states, 2 runs (96 to 98 atoms): 51 to 63 s each on 16 vCPUs (AMD EPYC).", "RPBE single point on a slab in our DFT code, with a search for lower electronic states, 2 runs (96 to 98 atoms): 35 to 52 s each on 16 vCPUs (AMD EPYC, Intel Xeon).", "rev-vdW-DF2 force constants of an adsorbate by finite differences in our DFT code (98 atoms): 206 s on 16 vCPUs (AMD EPYC)."]}